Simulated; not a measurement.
{"formula": "Ba3InAs3", "space_group": "Cmce", "property": "orbital make-up of the electronic states", "method": {"name": "r²SCAN+rVV10, with Löwdin's projections of the states", "program": "our DFT code", "known_error": "In our tests on 61 crystals, our DFT code and VASP agreed within 0.05 eV on a centre and 1 point on a share nine times in ten, but another choice of orbitals often changes a share by 10 to 60% of itself, and typically moves a centre by 0.1 eV, or by 0.3 for an early metal's d and 0.7 for a metal's p."}, "notes": ["Our DFT code projects the states on free atoms' orbitals, made orthogonal by Löwdin's method, and our own script averages over energy, so counts and shares are approximate.", "A shell's centre is the mean energy of the middle 80% of its filled states, over all its element's atoms, and its marks are the means around their 10% and 90% points. Its count includes its share of the bonds, so a formally empty shell has one too.", "Energies are from the valence-band top, and states are counted down to −17 eV. A shell may have gaps between its marks, so its centre is a mean and needn't be a level. Weight in a distant band can pull a mark far out, and the centre too.", "The shares of the highest filled and the lowest empty state are means over any states that are degenerate with them. Those within 0.3 eV can differ, since a flatter band nearby can outweigh that state.", "The rest of the states lies in shells that aren't named, such as most elements' outer s, or in no orbital, as between the atoms. Most metals' empty p shells aren't projected on, so their neighbours' counts and shares take in part of that weight.", "The empty d shell of Ba is projected on for the shares, and not for the counts.", "The d shell of Ba is wide enough to take in part of the neighbours' states, so its weight in the filled states can be too high.", "These states are calculated without spin–orbit coupling, which would split Ba 5p and In 5p."], "caution": "The crystal's structure or ground state is in some doubt; see the notes after the results.", "structure": {"cell": {"a": 20.324, "b": 6.994, "c": 13.479}, "sites": [["Ba", "8f", 0, 0.1748, 0.15], ["Ba", "16g", 0.1767, 0.1857, 0.8691], ["In", "8d", 0.4134, 0, 0], ["As", "8f", 0, 0.2141, 0.3968], ["As", "16g", 0.1602, 0.2085, 0.6225]], "relaxed_in": "r²SCAN+rVV10", "starting_structure": "a guess, made by putting other elements into another crystal's structure, and relaxing or resizing it with learned potentials"}, "values": {"filled_shells": {"Ba 5p": {"electrons_per_atom": 6.0, "centre_eV": -13.18, "lower_mark_eV": -13.4, "upper_mark_eV": -12.7}, "In 5s": {"electrons_per_atom": 1.1, "centre_eV": -5.93, "lower_mark_eV": -11.0, "upper_mark_eV": -4.3}, "In 5p": {"electrons_per_atom": 2.0, "centre_eV": null, "lower_mark_eV": null, "upper_mark_eV": -1.5}, "As 4s": {"electrons_per_atom": 1.7, "centre_eV": -9.43, "lower_mark_eV": -11.0, "upper_mark_eV": -7.3}, "As 4p": {"electrons_per_atom": 4.6, "centre_eV": -1.21, "lower_mark_eV": -3.4, "upper_mark_eV": -0.3}}, "shares_within_0.3_eV_of_the_valence_band_top_percent": {"As 4p": 82, "Ba 5d": 13, "the rest": 4}, "shares_within_0.3_eV_of_the_conduction_band_bottom_percent": {"Ba 5d": 69, "As 4p": 17, "In 5s": 6, "As 4s": 1, "In 5p": 1, "the rest": 4}, "shares_of_the_highest_filled_state_percent": {"As 4p": 89, "Ba 5d": 7, "As 4s": 1, "the rest": 4}, "shares_of_the_lowest_empty_state_percent": {"Ba 5d": 71, "As 4p": 17, "In 5s": 7, "As 4s": 1, "the rest": 4}}, "ground_state": {"method": "r²SCAN+rVV10", "program": "our DFT code", "energy_above_hull_meV_per_atom": 22, "magnetic_order": "none"}, "notes_on_the_results": {"notes": ["Part of In 5p lies far down, among the s bands, which pull its lower mark down to −11.3 eV, and can pull its centre too, which comes out at −4.44 eV, so neither is given as a value.", "The highest energy at which Ba 5p holds most of the states is −12.94 eV, and the next band begins 2.20 eV above that.", "The remaining notes are on the crystal's structure and ground state.", "The crystal lies 22 meV per atom above another structure of this formula, a measured one (COD 8103915) in space group Pnma.", "At its size, the gap in r²SCAN+rVV10 is typically 20 to 40% too narrow, by our tests, and can be under half the real one."]}, "run_times": {"this_property": ["Our DFT code, r²SCAN+rVV10 single point with density of states, 2 runs (28 atoms, 75 k-points, 405-point k-mesh for the density of states): 5.3 to 5.8 min each on 16 vCPUs (Intel Xeon).", "Of these, the runs added for the analysis of the shells (methods run: r²SCAN+rVV10) used 92 vCPU-minutes.", "Of these, the runs added for the analysis of the band edges (methods run: r²SCAN+rVV10) used 86 vCPU-minutes.", "A calculation may also rest on runs that weren't added for it."]}}